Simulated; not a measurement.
{"formula": "Sr3Pd4Sn4", "space_group": "C2/m", "property": "electric field gradients and quadrupole couplings", "method": {"name": "r²SCAN", "program": "our DFT code", "known_error": "In our tests on 74 crystals, 83 quadrupole couplings of various elements lay typically 10% from the measured ones, and within 25% four times in five, though small ones can be far off."}, "notes": ["The gradients are for atoms at rest. Vzz is the tensor's principal value of largest size. A coupling is the size of eQVzz/h, for the isotope's tabulated quadrupole moment Q (Stone, IAEA, INDC(NDS)-0833, 2021). A site's number counts its element's sites in the structure's order.", "Spin–orbit coupling is left out, which can move the gradients at and beside Sn. In our tests it moved some heavy elements' by next to nothing, and Bi's in Bi₂Se₃ by over half."], "caution": "Some of these results are doubtful; see the notes after them.", "structure": {"cell": {"a": 26.653, "b": 4.665, "c": 4.643, "beta": 98.9}, "sites": [["Sr", "2a", 0, 0, 0], ["Sr", "4i", 0.1492, 0, 0.6408], ["Pd", "4i", 0.2482, 0, 0.2819], ["Pd", "4i", 0.3987, 0, 0.9101], ["Sn", "4i", 0.2985, 0, 0.8238], ["Sn", "4i", 0.4468, 0, 0.4533]], "relaxed_in": "r²SCAN", "starting_structure": "a calculated one from the Alexandria database"}, "values": {"sites": {"Sr1": {"Vzz_1e21_V_per_m2": -1.56, "asymmetry": 0.37, "isotope": "87Sr", "quadrupole_coupling_size_MHz": 11.5, "highest_NQR_line_MHz": 1.9}, "Sr2": {"Vzz_1e21_V_per_m2": 1.55, "asymmetry": 0.25, "isotope": "87Sr", "quadrupole_coupling_size_MHz": 11.4, "highest_NQR_line_MHz": 1.9}, "Pd1": {"Vzz_1e21_V_per_m2": 4.84, "asymmetry": 0.24, "Vzz_axis": "at 63° to its shortest bond (to Sn)", "isotope": "105Pd", "quadrupole_coupling_size_MHz": 77.2, "highest_NQR_line_MHz": 22.9}, "Pd2": {"Vzz_1e21_V_per_m2": 7.3, "asymmetry": 0.34, "Vzz_axis": "along b", "isotope": "105Pd", "quadrupole_coupling_size_MHz": 117, "highest_NQR_line_MHz": 34.2}, "Sn1": {"Vzz_1e21_V_per_m2": 4.05, "asymmetry": 0.44}, "Sn2": {"Vzz_1e21_V_per_m2": -6.69, "asymmetry": 0.18}}}, "ground_state": {"method": "r²SCAN", "program": "our DFT code", "energy_above_hull_meV_per_atom": 26, "magnetic_order": "none"}, "notes_on_the_results": {"notes": ["At Pd2, a coarser mesh of k-points changes the gradient by 6%.", "By Löwdin's projections, Pd1's d orbitals hold 9.37 electrons, and dxy + dx²−y² − (dxz + dyz)/2 − dz² is −0.05, with z along the axis of Vzz; Pd2's d orbitals hold 9.42 electrons, and dxy + dx²−y² − (dxz + dyz)/2 − dz² is −0.13, with z along the axis of Vzz. These counts move charge from anions to cations, so they compare only between sites with like neighbours, and to about 0.03 electron. A positive imbalance makes Vzz more positive, but uneven p orbitals, which aren't counted, often outweigh it.", "The gradient at Pd1 and Pd2 is what is left of large parts that cancel. In our repeats of gradients over 0.3 × 10²¹ V/m² that passed our other checks, our DFT code's and VASP's sizes differed by over a quarter at 3 of 36 sites of Pd and 12 of 55 of Pt.", "At Sr1, Sr2, Sn1 and Sn2, a coarser mesh of k-points may change the gradient by up to a quarter, or by 0.04 × 10²¹ V/m² where it is small."]}, "run_times": {"this_property": ["Our DFT code, r²SCAN single point with electric field gradients, 2 runs (11 atoms): 15 s (675 k-points) and 23 s (324 k-points) on 16 vCPUs.", "Our DFT code, r²SCAN single point (11 atoms, 324 k-points): 33 s on 16 vCPUs (Intel Xeon).", "Together these used 19 vCPU-minutes."]}}